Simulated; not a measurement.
{"formula": "C24H38Cu4I6N4O4", "space_group": "P-1", "property": "band gap", "method": {"name": "HSE06, without phonons or spin–orbit coupling, but for the values that name the coupling", "program": "dft", "known_error": "In our tests on 80 compounds of Cu or Ag, HSE06 missed the measured gap by 0.35 eV on average, and was usually too narrow."}, "notes": ["The change that spin–orbit coupling makes to the gap is from HSE06 made self-consistent with it.", "Coordinates of k are in the reciprocal axes of the conventional cell.", "The remaining notes are on the crystal's structure and ground state.", "r²SCAN binds monovalent Cu in halides too weakly against divalent Cu and the metal, by 0.3 to 0.5 eV for each Cu atom in our tests against measurement. So it makes the real CuCl, CuBr and CuI unstable, and halides with less Cu too stable."], "structure": {"cell": {"a": 8.395, "b": 8.788, "c": 12.828, "alpha": 106.84, "beta": 91.91, "gamma": 96.63}, "sites": [["N", "2i", 0.053, 0.1937, 0.2414], ["N", "2i", 0.4223, 0.8301, 0.242], ["H", "2i", -0.0083, 1.0091, 0.703], ["H", "2i", 0.0183, 0.7787, 0.1313], ["H", "2i", 0.0179, 0.5454, 0.189], ["H", "2i", 0.0365, 0.4249, 0.3476], ["H", "2i", 0.047, 0.1478, 0.1575], ["H", "2i", 0.0946, 0.848, 0.6373], ["H", "2i", 0.1299, 0.6594, 0.7495], ["H", "2i", 0.1305, 0.4797, 0.9903], ["H", "2i", 0.1771, 0.2766, 0.8303], ["H", "2i", 0.2051, 0.4752, 0.2035], ["H", "2i", 0.2234, 0.2265, 0.3719], ["H", "2i", 0.266, 0.8983, 0.8152], ["H", "2i", 0.2628, 0.0796, 0.0665], ["H", "2i", 0.2753, 0.3697, 0.0284], ["H", "2i", 0.2848, 0.0604, 0.7583], ["H", "2i", 0.2921, 0.3063, 0.2668], ["H", "2i", 0.3493, 0.9956, 0.377], ["H", "2i", 0.382, 0.83, 0.9805], ["H", "2i", 0.482, 0.6765, 0.0977], ["Cu", "2i", 0.4066, 0.4687, 0.5729], ["Cu", "2i", 0.4763, 0.2875, 0.6715], ["C", "2i", 0.0007, 0.3568, 0.2629], ["C", "2i", 0.0589, 0.9166, 0.7163], ["C", "2i", 0.0756, 0.4379, 0.1839], ["C", "2i", 0.111, 0.2363, 0.892], ["C", "2i", 0.149, 0.3627, 0.0002], ["C", "2i", 0.2025, 0.9902, 0.7965], ["C", "2i", 0.224, 0.2038, 0.2839], ["C", "2i", 0.2942, 0.055, 0.2291], ["C", "2i", 0.3054, 0.0095, 0.1164], ["C", "2i", 0.3542, 0.9625, 0.2888], ["C", "2i", 0.372, 0.8714, 0.0679], ["C", "2i", 0.4286, 0.7852, 0.1328], ["O", "2i", 0.0468, 0.3247, 0.0782], ["O", "2i", 0.158, 0.0875, 0.898], ["I", "2i", 0.1831, 0.2172, 0.5762], ["I", "2i", 0.3266, 0.6763, 0.4859], ["I", "2i", 0.4335, 0.5751, 0.8034]], "relaxed_in": "r²SCAN+rVV10", "starting_structure": "a measured one from the Crystallography Open Database"}, "values": {"band_gap_eV": 2.7, "gap_type": "direct", "valence_top_at": "zone-boundary point k = (0, 0, 0.5)", "conduction_bottom_at": "zone-boundary point k = (0, 0, 0.5)", "least_direct_gap_eV": 2.7, "band_gap_with_spin_orbit_eV": 2.6, "least_direct_gap_with_spin_orbit_eV": 2.6}, "ground_state": {"method": "r²SCAN+rVV10", "program": "dft", "energy_above_hull_meV_per_atom": 188, "band_gap_eV": 1.6, "band_gap_with_spin_orbit_eV": 1.56, "magnetic_order": "none"}, "run_times": {"this_property": ["HSE06 single point with band energies, 2 runs (80 atoms): 26 s (6 k-points, bands at 1 k-point) and 43 s (8 k-points, bands at 5 k-points) on 32 vCPUs (AMD EPYC).", "HSE06+SOC single point with band energies (80 atoms, 6 k-points, bands at 1 k-point): 2.6 min on 32 vCPUs (AMD EPYC).", "Together these used 2.0 vCPU-hours."]}}